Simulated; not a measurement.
{"formula": "ZrTe3O8", "space_group": "Ia-3", "property": "the electronic and static permittivities, Born charges and optical vibrations at Γ", "method": {"name": "the dielectric response, starting from the crystal as relaxed in HSE06", "program": "our DFT code", "run_in": "HSE06", "as_run": ["Our DFT code calculated the response to a field and the vibrations at Γ by perturbation theory in HSE06, for the relaxed crystal. The force constants come from a coarser k-mesh than usual, and are corrected by the change that r²SCAN shows between the two."], "by_quantity": ["birefringence: HSE06, of the electrons alone, at long wavelengths; in size", "refractive index: HSE06, of the electrons alone, at long wavelengths"], "in_general": "Perturbation theory gives the electronic permittivity and, except in most magnets, the Born charges. Where it can't take the ground state's functional, another stands in. Harmonic vibrations give the ions' part. Against measurements, r²SCAN's electronic permittivity was typically 5% off (HSE06's 2%), at worst 31% high or 66% low, and the top frequency 3%. Across 120 crystals, r²SCAN's static permittivity was typically 4% off below 20, and 21% above. Our DFT code gives the electrons' response and force constants. A repeat uses VASP. Our own scripts take slopes where runs give only forces or Berry phases, impose symmetry and sum rules, find the modes, and apply Gonze and Lee's formulas."}, "notes": ["Our DFT code calculated the response to a field and the vibrations at Γ by perturbation theory in HSE06, for the relaxed crystal. The force constants come from a coarser k-mesh than usual, and are corrected by the change that r²SCAN shows between the two."], "caution": "Some of these results are doubtful; see the notes after them.", "structure": {"cell": {"a": 11.469}, "sites": [["Zr", "8a", 0, 0, 0], ["Te", "24d", 0.1964, 0, 0.25], ["O", "16c", 0.1643, 0.1643, 0.1643], ["O", "48e", 0.063, 0.1416, 0.5939]], "relaxed_in": "HSE06", "starting_structure": "a measured one from the Crystallography Open Database"}, "values": {"electronic_permittivity": 3.96, "static_permittivity": null, "refractive_index": 1.99, "birefringence": 0, "lowest_optical_vibration_at_Γ_in_cm⁻¹": -98, "highest_vibration_at_Γ_without_the_longitudinal_shift_in_cm⁻¹": 898, "highest_vibration_at_Γ_with_the_longitudinal_shift_in_cm⁻¹": 898}, "notes_on_the_results": {"notes": ["Electronic permittivity ε∞, with the ions held: 3.96. Well below the gap and above the vibrations, the mean gives a refractive index of 1.990.", "Born charges in e, as means over directions: Zr +6.01 (principal values +5.64, +5.64 and +6.75), Te +4.20 (principal values +2.63, +3.38 and +6.58), O1 −2.64 (principal values −3.49, −3.49 and −0.95), O2 −2.22 (principal values −3.99, −1.72 and −0.94).", "The static permittivity is too unsure to count as a result. A vibration at Γ is imaginary, at 98i cm⁻¹, so in HSE06 the crystal would distort, unless zero-point motion or heat holds it. The ions' response holds only at a minimum. Moving the atoms along the vibration at 98i cm⁻¹ would lower the space group to Iba2 or R3, or further, depending on how its components are combined. From the electrons and the real vibrations alone, the static permittivity would be 16.0.", "Optical vibrations at Γ, without the longitudinal shift, run from 98i to 898 cm⁻¹, and number 141. Other imaginary ones lie at 91i cm⁻¹. The lowest one's kinetic energy is 82% Te and 15% O, and the highest one's 94% O. With the field that a long polar wave brings, the polar vibrations reach 839 cm⁻¹ at most, so the highest frequency is still the 898 of one that isn't polar."], "on_the_method": {"caveats": ["The static permittivity is too unsure to count as a result. A vibration at Γ is imaginary, at 98i cm⁻¹, so in HSE06 the crystal would distort, unless zero-point motion or heat holds it.", "Other imaginary ones lie at 91i cm⁻¹."]}}, "run_times": {"this_calculation": ["Our DFT code, HSE06 DFPT Γ-point phonons with their ground state (48 atoms, 2×2×2 k-mesh): 6.7 min on 32 vCPUs (AMD EPYC).", "Our DFT code, r²SCAN DFPT Γ-point phonons with their ground state, 2 runs (48 atoms): 80 s (2×2×2 k-mesh) and 2.1 min (3×3×3 k-mesh) on 16 vCPUs.", "Our DFT code, HSE06 single point (48 atoms, 2×2×2 k-mesh): 20 s on 16 vCPUs (AMD EPYC).", "Our DFT code, HSE06 DFPT permittivity and Born charges with their ground state (48 atoms, 2×2×2 k-mesh): 7.3 min on 32 vCPUs (AMD EPYC).", "Together these used 8.5 vCPU-hours."]}}